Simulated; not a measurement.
{"formula": "BaPt2SnSb", "space_group": "P2_1/m", "property": "Mössbauer parameters", "of": {"nucleus": "119Sn"}, "method": {"name": "r²SCAN", "program": "dft", "known_error": "In our tests its isomer shifts missed 27 measured ones by 0.12 mm/s on average, and its splittings were typically a quarter off, and too large for tin(II)."}, "notes": ["The parameters are for atoms at rest. Velocities are for the γ ray of 23.87 keV. The splitting has the sign of eQVzz, for the excited level's tabulated quadrupole moment Q of −132 mb (Stone, IAEA, INDC(NDS)-0833, 2021).", "The isomer shift is against CaSnO₃ or SnO₂, from the density at the nucleus by a straight line that is fitted to the measured shifts of 27 sites. How well it ranks similar crystals hasn't been tested.", "Spin–orbit coupling is left out, which can move the gradients at and beside Pt, Sn and Sb. In our tests it moved some heavy elements' by next to nothing, and Bi's in Bi₂Se₃ by over half.", "Where the asymmetry is near 1, the signs and Vzz's axis say little."], "caution": "The crystal's structure or ground state is in some doubt; see the notes after the results.", "values": {"sites": {"Sn": {"isomer_shift_mm_per_s": 1.77, "quadrupole_splitting_mm_per_s": -0.51, "Vzz_1e21_V_per_m2": 5.45, "asymmetry": 0.87, "Vzz_axis": "towards a neighbouring Pt"}}}, "structure": {"cell": {"a": 4.937, "b": 4.807, "c": 10.29, "beta": 92.5}, "sites": [["Ba", "2e", 0.2384, 0.25, 0.2496], ["Pt", "2e", 0.2636, 0.25, 0.6194], ["Pt", "2e", 0.8156, 0.25, 0.0034], ["Sn", "2e", 0.3017, 0.25, 0.8894], ["Sb", "2e", 0.7535, 0.25, 0.5019]], "relaxed_in": "r²SCAN", "starting_structure": "a calculated one from the Open Quantum Materials Database"}, "ground_state": {"method": "r²SCAN", "program": "dft", "energy_above_hull_meV_per_atom": 18, "magnetic_order": "none"}, "notes_on_the_results": {"notes": ["By Löwdin's projections, Sn's valence shell holds 1.42 s and 2.71 p electrons, of which the p orbital along the axis of Vzz holds 0.87 electrons, and the two across it 0.92 each on average. These counts move charge from anions to cations, so they compare only between sites with like neighbours, and to about 0.03 electron. In our tests an imbalance of under 0.2 electron followed the gradient poorly. In a few test crystals an s electron was worth about +3.6 mm/s of shift, and a p electron −0.4.", "The remaining notes are on the crystal's structure and ground state.", "Another structure of this formula, one from OQMD in space group P2_1/m too but with its atoms arranged differently, lies 15 meV per atom below the crystal."]}, "run_times": {"this_property": ["r²SCAN single point with electric field gradients, 2 runs (10 atoms): 22 s (800 k-points) and 50 s (1,690 k-points) on 16 vCPUs.", "r²SCAN single point (10 atoms, 360 k-points): 18 s on 16 vCPUs (AMD EPYC).", "Together these used 24 vCPU-minutes."]}}